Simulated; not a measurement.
{"film": "Mo", "face": "Mo(110)", "precursor": "MoH2Cp2", "co_reactants": ["N2H4"], "abbreviations": {"CpH": "cyclopentadiene, C5H6", "Cp": "cyclopentadienyl, C5H5"}, "about": "A calculated cycle of thermal atomic layer deposition (ALD), in growth on one face of the film itself, so it says nothing of nucleation on another material. Its values are calculated, and use a measurement only where they say so. The precursor and the process may never have been tried, and volatility wasn't calculated. * marks an adsorbed species, (g) a gas and (s) a solid. Formulas show which atoms are joined, and no multiple bonds.", "caveat": "In rev-vdW-DF2's tests of this slab with Cl, CO and an adatom, a finer k-mesh than the energies' moved an energy of adsorption by up to 0.03 eV (1.5%), a wider cell (where the site was the same) by 0.02 eV (0.8%), and more held layers by 0.02 eV (0.9%), where the percentages are of those energies' mean size. ", "series": ["Thermal ALD on Mo(110) with N2H4, in which the metal's precursor changes", "Thermal ALD on Mo(110) from MoH2Cp2, in which the co-reactant changes", "Thermal ALD from MoH2Cp2 and N2H4, in which the film or its face changes"], "conditions": "MoH2Cp2 at 10 Pa for 2 s, then N2H4 at 100 Pa for 10 s, each followed by 5 s in vacuum.", "method": {"slab": "The slab was cut from the crystal at rev-vdW-DF2's lattice (a = 3.149 Å), and is 6.7 Å thick, with its lowest 50% of atoms held.", "dft": "Plane-wave PAW DFT in our DFT code. Each adsorbed fragment and each step was calculated alone on a slab about 11 to 14 Å wide. Learned potentials proposed poses and paths, and rev-vdW-DF2 gave the structures and the adsorbates' harmonic vibrations. r²SCAN+rVV10, optB88-vdW and RPBE are single points on those. optB88-vdW is close kin to rev-vdW-DF2, so their agreement shows little. RPBE has no dispersion, and can leave a molecule unbound on those structures, which acts as a false barrier to its landing, so its kinetics means little for bulky precursors.", "network": "The steps were listed by rule: the loss of each ligand, the scissions of small fragments, chosen transfers of H and of ligands, and the ways to volatile products. A step outside that list may be faster. A metal complex or silane that any of our cycles doses is taken only in the pose in which it lands, even where a step makes it on the face. Some have a form that is lower by 0.2 to about 2 eV, so such a step can be far too slow. A larger ligand breaks down only by the one or two routes that a rough search with the learned potential PET-MAD found easiest, and takes H in one order. That choice matters: for one Ru precursor, adding other cycles' carbon fragments cut the growth 7 to 600 times, and the precursor's own deposition thousands of times.", "rates": "Harmonic transition-state theory, on the adsorbates' own modes less a saddle's lowest, with those under 50 cm⁻¹ raised to that, and ideal gases with their full entropy. There's no tunnelling, and equivalent paths count once. Diffusion and a molecule's landing in its adsorbed state are assumed to have no barrier. An atom joins or leaves a solid, with no barrier, as a bare adatom. On a flat face a lone one usually lies well above the solid, so the last ligand may leave more easily at a real step or island. A metal atom can also do so with one of the face's O, as at a kink, and in a further run with one halogen. Either can give etching, which may or may not be real. Where DFT's layers of a compound film's own elements, or of Al or Zn, gather into islands, atoms also pass straight between those and the solids, which can speed etching as well as growth, though a step's values are a lone adatom's. Other atoms first have to leave theirs.", "simulation": "Our own mean-field rate equations, with 15 sites a nm² and nothing fitted to measurements, ran from the clean face for up to 100 cycles. Residues can go on building up for thousands, so even a growth that isn't marked as still changing may later fall, or stop. By-products never return, one with a metal, Si or B but no C or H leaves no faster than its vapour pressure in that functional allows (where it isn't also a reactant, and the calculated solids and 100 Pa of O2 can make it up; RPBE's is often many powers of ten above the others', and can give false etching), and the face keeps its structure. In a cycle, residues stay on top and block the face, and a solid that their chemical potentials favour is only noted. The precursor was also run by itself, on the steps that all its cycles on this face share, and once more with its metal's carbides, nitrides, oxides and phosphides free to grow and one atomic layer of the film within reach. Any carbon of its own can also become graphite, with no barrier, in a third such run, and in no other. In those three its own O, and its N except on a nitride, are crowded as its other fragments are. No other solid has a surface of its own, so the model can miss the growth of an oxide that ends a real window. The cycles ended sooner only where they repeated exactly, or were very slow to integrate. Any others are marked as still changing if their deposit varied by over 5% plus 0.005 atoms a nm² in the last 30, unless they swing. A swing's mean can depend on the time steps. Bare foreign adatoms that are under 1e-20 a site name no solid, unless the face also holds islands of them, or bare carbon chains.", "crowding": "A fragment's binding weakens as in DFT's layers of it, or of one with the same two or more atoms other than H, and steeply beyond the densest, which a small cell can make too sharp for a large ligand. Any other, and NH3, is raised by the layer's spreading pressure times its van der Waals footprint, and if it's volatile by at most its binding. Any attraction in DFT's layers is left out, unless single atoms gather into islands. A gas with a calculated vapour pressure counts as volatile above 1e-4 Pa, a sharp switch that can itself start or stop the growth. Only this cycle's own layers lend their curves, so another cycle on this face may crowd the same fragment differently. A molecule that may lie on top of the layer takes almost no room, so one that evaporates slowly can pile up past a layer. A metal complex's saddle is raised as its reactants are, and any other by the mean of its two sides. There are no hydrogen bonds between unlike species, so NH3 and H2O are hindered too much. In 5678 of our rev-vdW-DF2 calculations of a fragment or a saddle in a layer of another, made after this rule was chosen, the mean rise was 0.52 eV, and 0.80 eV by this rule, whose mean error was 0.50 eV (77% of the rises' mean size). 40% of those layers were of O, CO, Cl or F, and 75% on pure metals. A full layer can jam, since a step's products need their whole size in it, which can give a false lack of growth. Growth can be very sensitive to those sizes: making one residue 7% smaller cut one cycle's a hundredfold, and giving fragments that differ only in H their own sizes, in place of one, moved some onsets by over 200 K, in several functionals alike. The model also assumes that H crowds only H, that bare metal atoms crowd only each other, that a co-reactant's own O, N, halogen, Si, B, Al or Zn species crowd only each other (but for O beside a halide or oxide precursor), and that all the rest crowd each other. In DFT's layers those groups do crowd each other. The assumption stands in for a real layer's defects and for reactions on top of it, so the groups' amounts can add up to more than a real face holds. One further run has a single group. Where a layer was calculated in two cells, and its lone fragment binds more strongly in the wider one than in the narrower, that gain is left out, as is any smaller repulsion."}, "checks_against_measurements": ["This model missed our pass mark against published processes (70% of each outcome right, and temperatures within 50 K, better than guessing their median and 75% in order). So did an earlier version, whose cases guided its changes. It ran at its own doses, on flat faces, and is fitted to no case, but wasn't built blind to any. Growth counted, self-limited or not, at any temperature that the paper tried, unless one foreign solid stayed favoured. The figures are rev-vdW-DF2's. Its new cases are too few for a pass. Of 6 processes that grew the metal, it grew it in 3, but all of those are just old cases with one more dose. In 6 that grew an oxide or a nitride, it grew no metal, but nothing else either. For 7 precursors, its temperatures of decomposition were a mean 219 K from the published ones (42% of the absolute temperature; +162 K with its sign), or 120 K (23%; +40 K) if their carbon can become graphite, against 85 K for guessing their median. Many of the published ones are only upper bounds, and one is disputed. On the old cases, which are no test of the changes, it grew the metal in 19 of the 24 that did (RPBE in 4, and rev-vdW-DF2 in 2 if every adsorbate crowds every other), and wrongly in 3 of the 11 that didn't. It was off by 78 K (16%; +58 K) in 18 lowest reported temperatures of growth, against 47 K for guessing, and by 267 K (50%; +255 K) in 8 of decomposition, or 126 K (24%; +37 K) with graphite, against 86 K. Temperatures outside 50 to 650 °C count as those ends, and without graphite 9 of the 15 precursors didn't decompose below 650 °C. Most of the processes that grew the metal burn the ligands of Ru, Rh or Ir, and none confirms the model's growth from a chloride, or of a silicide or an aluminide.", "Against the tabulated enthalpies of 26 whole reactions of 12 precursors (halides, carbonyls and RuO₄), for each molecule of precursor, the mean absolute error was 1.57 eV (47% of the mean size) in rev-vdW-DF2, 1.59 (47%) in r²SCAN+rVV10, 1.94 (57%) in optB88-vdW and 1.76 (52%) in RPBE. Every one was too far uphill in every method, so the methods' spread doesn't show this error. VASP repeated three of them in all but RPBE, and was a further 0.05 to 0.36 eV uphill (2% to 13% of the error). In rev-vdW-DF2, 93 differences between them of over 0.3 eV (5.1 on average) were 15% off, and 95% had the right sign. So rev-vdW-DF2 missed our pass mark (0.5 eV and 15%). For 3 that burn two precursors' ligands, the mean absolute error was 5.53 eV (8.9% of the mean size) in rev-vdW-DF2, 4.46 (7.1%) in r²SCAN+rVV10, 5.67 (9.1%) in optB88-vdW and 4.88 (7.8%) in RPBE. So rev-vdW-DF2 missed our pass mark (the same).", "Against 15 barriers of small molecules on Ru, Rh, Ir and NiAl, derived from measurements (three are those of functionals that match molecular beams, one of them RPBE), the mean absolute error was 0.41 eV (46% of the mean size) in rev-vdW-DF2, 0.50 (55%) in r²SCAN+rVV10, 0.35 (39%) in optB88-vdW and 0.16 (18%) in RPBE. On average rev-vdW-DF2 put the 7 from the gas 0.56 eV (77%) too low, the 5 splittings on the surface 0.29 eV (31%) too low and the 3 recombinations 0.28 eV (22%) too high. In rev-vdW-DF2, 29 differences between them of over 0.2 eV (0.87 on average) were 58% off, and 86% had the right sign. So rev-vdW-DF2 missed our pass mark (0.2 eV and 25%, with differences under 50% off and 85% right in sign). RPBE met it. Trends between faces are barely tested. No measured case had a halogen, a precursor or a large ligand, or was on Mo or a silicide.", "Against 9 binding energies of H, O and small molecules on Ru, Rh and Ir, derived from measurements, the mean absolute error was 0.33 eV (29% of the mean size) in rev-vdW-DF2, 0.49 (43%) in r²SCAN+rVV10, 0.33 (29%) in optB88-vdW and 0.29 (25%) in RPBE. In rev-vdW-DF2, all of them were too strong. RPBE's error is mostly that of NH₃ and two alkanes, which it binds too weakly or not at all. In rev-vdW-DF2, 7 differences between them of over 0.2 eV (0.61 on average) were 25% off, and 100% had the right sign. So rev-vdW-DF2 missed our pass mark (0.2 eV and 25%, with differences under 50% off and 85% right in sign). Trends between faces are barely tested. No measured case had a halogen, a precursor or a large ligand, or was on Mo or a compound."], "this_network": {"fragments": 68, "steps": {"with a saddle": 95, "with no saddle on their lowest proposed path": 1, "with an estimated top": 5}, "layers": 13}, "how_steps_are_given": "Each functional's list is the reaction energy and the barrier (electronic, in eV), and log10 of the rate constant per second at 200, 300 and 400 °C. All are for the bare face, and count from reactants that lie apart, so crowding changes them. A rate is the constant times each reactant's coverage, and a landing's is for one site at its dose's pressure. The bonds and the prefactor are rev-vdW-DF2's, and the prefactor goes with the electronic barrier at 300 °C. The lists of fastest steps rank only scissions, chosen transfers and desorption, and not additions or most other reverse steps, which may be faster.", "cycle": {"simulation": "rev-vdW-DF2's at 400 °C", "outcome": "self-limited growth, with solid C favoured", "its last cycle's balance for each Mo atom, to two figures, without traces but with side reactions, which an endless supply of gas can make huge": "MoH2Cp2(g) + 12 N2H4(g) → Mo(s) + 10 HCN(g) + 24 H2(g) + 6.6 N2(g)", "route": "One closed route along that cycle's net flows, for one unit of Mo. Others run beside it, so its net reaction needn't be the balance.", "net": {"reaction": "MoH2Cp2(g) + 5 N2H4(g) → Mo(s) + 10 HCN(g) + 11 H2(g)", "electronic energy, and free energy at 200, 300 and 400 °C with each gas at 1 bar, in eV": {"rev-vdW-DF2": [10.83, -2.22, -4.34, -6.49], "r²SCAN+rVV10": [12.44, -0.62, -2.74, -4.89], "optB88-vdW": [9.77, -3.28, -5.4, -7.55], "RPBE": [8.82, -4.23, -6.35, -8.5]}, "agreement": "The functionals agree on the sign at 300 °C, where they differ by up to 3.61 eV, or 77% of its mean size.", "by_other_methods": {"about": "Enthalpy at 298 K, partly from measurement. The gases and the solid's free atoms are in each method, in Gaussians, with rev-vdW-DF2's vibrations. The atoms condense by their elements' measured enthalpies of sublimation (CRC Handbook, 2000), and a compound forms from its elements in rev-vdW-DF2. It has no spin–orbit coupling, whose lowering of a heavy atom would put deposition further downhill. No rate or simulation uses it. Against the tabulated enthalpies of 12 reductions of gaseous halides and oxides by H₂, the mean absolute error was 0.46 eV (20% of the mean size) in ωB97M-V, 0.55 (23%) in ωB97M(2) and 0.35 (15%) in CCSD(T). So ωB97M-V missed our pass mark (0.5 eV and 15%). On the 26 reactions by which the slabs' methods were checked, the mean absolute error was 0.72 eV (21% of the mean size) in ωB97M-V, 0.85 (25%) in ωB97M(2) and 0.32 (9.4%) in CCSD(T). On the 3 that burn ligands, the mean absolute error was 1.68 eV (2.7% of the mean size) in ωB97M-V, 1.68 (2.7%) in ωB97M(2) and 0.32 (2.1%) in CCSD(T) (on the 1 that gave a value). No scored case had Rh or Ir.", "enthalpy_at_25_°C_eV": {"CCSD(T)": 5.69, "ωB97M-V": 6.97, "ωB97M(2)": 6.55}}}, "doses": [{"dose": "MoH2Cp2", "sum": "MoH2Cp2(g) → Mo(s) + 6 H2(g) + 5 C2*", "steps": [{"step": "MoH2Cp2(g) → MoH2Cp2*", "rev-vdW-DF2": [-4.62, 0.0, 3.7, 3.7, 3.7], "r²SCAN+rVV10": [-5.03, 0.0, 3.7, 3.7, 3.7], "optB88-vdW": [-4.42, 0.0, 3.7, 3.7, 3.7], "RPBE": [-2.34, 0.0, 3.7, 3.7, 3.7]}, {"step": "MoH2Cp2* → MoH2(Cp)* + (Cp)*", "rev-vdW-DF2": [-0.31, 0.31, 9.9, 10.6, 11.0], "r²SCAN+rVV10": [-0.38, 0.3, 10.0, 10.6, 11.0], "optB88-vdW": [-0.39, 0.27, 10.4, 10.9, 11.3], "RPBE": [-0.68, 0.18, 11.3, 11.7, 12.0], "bonds_at_the_saddle": "Mo–C 3.00 Å", "log10_prefactor": 13.3}, {"step": "MoH2(Cp)* → MoH(Cp)* + H*", "rev-vdW-DF2": [-0.16, 0.37, 9.8, 10.4, 10.9], "r²SCAN+rVV10": [-0.14, 0.38, 9.7, 10.3, 10.8], "optB88-vdW": [-0.04, 0.36, 9.8, 10.5, 10.9], "RPBE": [0.46, 0.46, 8.8, 9.5, 10.0], "bonds_at_the_saddle": "Mo–H 2.98 Å", "log10_prefactor": 13.7}, {"step": "MoH(Cp)* → Mo(Cp)* + H*", "rev-vdW-DF2": [0.06, 0.33, 9.8, 10.4, 10.8], "r²SCAN+rVV10": [0.04, 0.34, 9.7, 10.3, 10.7], "optB88-vdW": [0.07, 0.36, 9.4, 10.1, 10.5], "RPBE": [0.06, 0.35, 9.6, 10.2, 10.6], "bonds_at_the_saddle": "Mo–H 2.90 Å", "log10_prefactor": 13.3}, {"step": "Mo(Cp)* → Mo* + (Cp)*", "rev-vdW-DF2": [-0.03, 0.15, 11.0, 11.3, 11.5], "r²SCAN+rVV10": [-0.05, 0.18, 10.7, 11.1, 11.3], "optB88-vdW": [-0.07, 0.11, 11.4, 11.7, 11.9], "RPBE": [-0.12, 0.11, 11.4, 11.6, 11.8], "bonds_at_the_saddle": "Mo–C 3.27 Å", "log10_prefactor": 12.6}, {"step": "(Cp)* → CHCHCHCHCH*", "times": "2", "rev-vdW-DF2": [-0.53, 0.63, 6.7, 7.8, 8.6], "r²SCAN+rVV10": [-0.61, 0.65, 6.6, 7.7, 8.5], "optB88-vdW": [-0.52, 0.66, 6.4, 7.6, 8.4], "RPBE": [-0.46, 0.69, 6.2, 7.4, 8.2], "bonds_at_the_saddle": "C–C 2.00 Å", "log10_prefactor": 13.4}, {"step": "CHCHCHCHCH* → CHCHCCHCH* + H*", "times": "2", "rev-vdW-DF2": [-0.44, 0.43, 10.5, 11.0, 11.4], "r²SCAN+rVV10": [-0.53, 0.4, 10.7, 11.2, 11.6], "optB88-vdW": [-0.42, 0.48, 9.9, 10.5, 11.0], "RPBE": [-0.38, 0.49, 9.8, 10.5, 10.9], "bonds_at_the_saddle": "C–H 1.54 Å", "log10_prefactor": 14.8}, {"step": "CHCHCCHCH* → CHCHC* + C2H2*", "times": "2", "rev-vdW-DF2": [-0.74, 0.59, 7.0, 8.1, 8.9], "r²SCAN+rVV10": [-0.89, 0.61, 6.8, 7.9, 8.7], "optB88-vdW": [-0.68, 0.65, 6.4, 7.6, 8.4], "RPBE": [-0.75, 0.61, 6.9, 8.0, 8.8], "bonds_at_the_saddle": "C–C 1.98 Å", "log10_prefactor": 13.3}, {"step": "CHCHC* → CHC* + CH*", "times": "2", "rev-vdW-DF2": [-0.91, 0.38, 9.2, 9.9, 10.3], "r²SCAN+rVV10": [-1.03, 0.37, 9.4, 10.0, 10.4], "optB88-vdW": [-0.91, 0.4, 9.0, 9.7, 10.2], "RPBE": [-0.94, 0.39, 9.2, 9.8, 10.3], "bonds_at_the_saddle": "C–C 1.86 Å", "log10_prefactor": 13.2}, {"step": "C2H2* → CHC* + H*", "times": "2", "rev-vdW-DF2": [-0.03, 1.07, 3.5, 5.3, 6.5], "r²SCAN+rVV10": [-0.08, 1.12, 3.0, 4.8, 6.1], "optB88-vdW": [-0.01, 1.1, 3.2, 5.0, 6.3], "RPBE": [0.01, 1.12, 3.0, 4.9, 6.2], "bonds_at_the_saddle": "C–H 1.69 Å", "log10_prefactor": 14.7}, {"step": "CHC* → C2* + H*", "times": "4", "rev-vdW-DF2": [-0.15, 1.0, 3.8, 5.5, 6.6], "r²SCAN+rVV10": [-0.21, 1.02, 3.6, 5.3, 6.5], "optB88-vdW": [-0.14, 1.05, 3.3, 5.1, 6.3], "RPBE": [-0.1, 1.05, 3.3, 5.0, 6.3], "bonds_at_the_saddle": "C–H 1.39 Å", "log10_prefactor": 14.3}, {"step": "CH* → C* + H*", "times": "2", "rev-vdW-DF2": [-0.01, 1.11, 2.3, 4.2, 5.5], "r²SCAN+rVV10": [-0.03, 1.18, 1.5, 3.5, 4.9], "optB88-vdW": [0.04, 1.17, 1.6, 3.6, 5.0], "RPBE": [0.16, 1.24, 0.9, 3.0, 4.5], "bonds_at_the_saddle": "C–H 1.53 Å", "log10_prefactor": 13.9}, {"step": "2 C* → C2*", "rev-vdW-DF2": [-0.13, 1.65, -4.3, -1.3, 0.9], "r²SCAN+rVV10": [-0.1, 1.72, -5.0, -1.9, 0.4], "optB88-vdW": [-0.21, 1.57, -3.5, -0.6, 1.4], "RPBE": [-0.35, 1.39, -1.5, 1.1, 2.8], "bonds_at_the_saddle": "C–C 2.06 Å", "log10_prefactor": 13.2}, {"step": "2 H* → H2*, with no saddle by assumption", "times": "6", "note": "Many starts of H2* fell apart as they relaxed on the learned potential PET-MAD, so the simulation lets it split and rejoin with no saddle, beside any path that has one. DFT didn't test that.", "reaction_energy_eV": {"rev-vdW-DF2": 1.01, "r²SCAN+rVV10": 1.13, "optB88-vdW": 0.99, "RPBE": 0.95}}, {"step": "H2* → H2(g)", "times": "6", "rev-vdW-DF2": [0.4, 0.4, 10.5, 11.1, 11.6], "r²SCAN+rVV10": [0.49, 0.49, 9.5, 10.3, 10.9], "optB88-vdW": [0.35, 0.35, 11.0, 11.6, 11.9], "RPBE": [0.21, 0.21, 12.6, 12.8, 13.0], "log10_prefactor": 14.7}, {"step": "Mo* → Mo(s)", "reaction_energy_eV": {"rev-vdW-DF2": -1.12, "r²SCAN+rVV10": -1.18, "optB88-vdW": -1.03, "RPBE": -0.99}}]}, {"dose": "N2H4", "sum": "5 N2H4(g) + 5 C2* → 10 HCN(g) + 5 H2(g)", "steps": [{"step": "N2H4(g) → N2H4*", "times": "5", "rev-vdW-DF2": [-1.73, 0.0, 5.2, 5.1, 5.1], "r²SCAN+rVV10": [-1.88, 0.0, 5.2, 5.1, 5.1], "optB88-vdW": [-1.71, 0.0, 5.2, 5.1, 5.1], "RPBE": [-0.91, 0.0, 5.2, 5.1, 5.1]}, {"step": "N2H4* → NH2NH* + H*", "times": "5", "rev-vdW-DF2": [-1.25, 0.58, 8.2, 9.0, 9.6], "r²SCAN+rVV10": [-1.34, 0.59, 8.1, 8.9, 9.5], "optB88-vdW": [-1.24, 0.63, 7.7, 8.6, 9.2], "RPBE": [-1.12, 0.69, 7.0, 8.0, 8.7], "bonds_at_the_saddle": "N–H 1.30 Å", "log10_prefactor": 14.1}, {"step": "NH2NH* → NHNH* + H*", "times": "5", "rev-vdW-DF2": [-0.79, 0.97, 5.1, 6.6, 7.6], "r²SCAN+rVV10": [-0.88, 1.0, 4.8, 6.3, 7.4], "optB88-vdW": [-0.76, 1.02, 4.6, 6.1, 7.3], "RPBE": [-0.65, 1.1, 3.8, 5.5, 6.7], "bonds_at_the_saddle": "N–H 1.45 Å", "log10_prefactor": 15.1}, {"step": "NHNH* → 2 NH*", "times": "5", "rev-vdW-DF2": [-2.44, 0.22, 11.5, 11.9, 12.1], "r²SCAN+rVV10": [-2.61, 0.25, 11.3, 11.7, 12.0], "optB88-vdW": [-2.48, 0.2, 11.8, 12.1, 12.3], "RPBE": [-2.42, 0.23, 11.4, 11.8, 12.1], "bonds_at_the_saddle": "N–N 1.80 Å", "log10_prefactor": 13.9}, {"step": "C2* → 2 C*", "times": "5", "rev-vdW-DF2": [0.13, 1.78, -5.2, -2.0, 0.3], "r²SCAN+rVV10": [0.1, 1.82, -5.6, -2.3, 0.1], "optB88-vdW": [0.21, 1.78, -5.1, -1.9, 0.4], "RPBE": [0.35, 1.74, -4.7, -1.5, 0.7], "bonds_at_the_saddle": "C–C 2.06 Å", "log10_prefactor": 13.7}, {"step": "NH* → H* + N*", "times": "10", "rev-vdW-DF2": [-0.2, 1.16, 2.6, 4.5, 5.9], "r²SCAN+rVV10": [-0.25, 1.21, 2.1, 4.1, 5.5], "optB88-vdW": [-0.2, 1.22, 2.0, 4.0, 5.4], "RPBE": [-0.2, 1.19, 2.4, 4.3, 5.7], "bonds_at_the_saddle": "N–H 1.30 Å", "log10_prefactor": 14.8}, {"step": "C* + N* → CN*", "times": "10", "rev-vdW-DF2": [0.51, 1.96, -7.7, -4.1, -1.5], "r²SCAN+rVV10": [0.58, 2.09, -9.1, -5.2, -2.5], "optB88-vdW": [0.52, 1.95, -7.5, -4.0, -1.4], "RPBE": [0.43, 1.84, -6.4, -3.0, -0.6], "bonds_at_the_saddle": "C–N 1.88 Å", "log10_prefactor": 13.2}, {"step": "CN* + H* → HCN*", "times": "10", "rev-vdW-DF2": [0.12, 1.24, 0.5, 2.8, 4.4], "r²SCAN+rVV10": [0.18, 1.32, -0.4, 2.1, 3.8], "optB88-vdW": [0.11, 1.25, 0.4, 2.7, 4.3], "RPBE": [0.08, 1.24, 0.5, 2.8, 4.4], "bonds_at_the_saddle": "C–H 1.65 Å", "log10_prefactor": 13.7}, {"step": "HCN* → HCN(g)", "times": "10", "rev-vdW-DF2": [3.36, 3.36, -18.3, -12.1, -7.8], "r²SCAN+rVV10": [3.65, 3.65, -21.4, -14.7, -10.0], "optB88-vdW": [3.23, 3.23, -16.9, -11.0, -6.8], "RPBE": [2.58, 2.58, -9.9, -5.2, -1.9], "log10_prefactor": 17.4}, {"step": "2 H* → H2*, with no saddle by assumption", "times": "5", "values": "as above"}, {"step": "H2* → H2(g)", "times": "5", "values": "as above"}]}]}, "competing_reactions": {"fastest_steps_of_each_reactant_and_ligand": {"MoH2Cp2*": [{"step": "MoH2Cp2* → MoHCp2* + H*, with no saddle by assumption", "note": "Many starts of MoH2Cp2* fell apart as they relaxed on the learned potential PET-MAD, so the simulation lets it split and rejoin with no saddle, beside any path that has one. DFT didn't test that.", "reaction_energy_eV": {"rev-vdW-DF2": -0.2, "r²SCAN+rVV10": -0.22, "optB88-vdW": -0.19, "RPBE": -0.21}}, {"step": "MoH2Cp2* → MoHCp2* + H*", "rev-vdW-DF2": [-0.2, 0.12, 12.1, 12.3, 12.5], "r²SCAN+rVV10": [-0.22, 0.15, 11.9, 12.1, 12.3], "optB88-vdW": [-0.19, 0.13, 12.0, 12.2, 12.4], "RPBE": [-0.21, 0.16, 11.8, 12.0, 12.2], "bonds_at_the_saddle": "Mo–H 2.42 Å", "log10_prefactor": 13.4}, {"step": "MoH2Cp2* → MoH2(Cp)* + (Cp)*", "values": "as above"}, {"step": "MoH2Cp2* → MoH2Cp2(g)", "rev-vdW-DF2": [4.62, 4.62, -32.6, -23.8, -17.7], "r²SCAN+rVV10": [5.03, 5.03, -36.9, -27.4, -20.7], "optB88-vdW": [4.42, 4.42, -30.4, -22.0, -16.2], "RPBE": [2.34, 2.34, -8.3, -3.8, -0.7], "log10_prefactor": 16.8}], "N2H4*": [{"step": "N2H4* → 2 NH2*", "rev-vdW-DF2": [-2.65, 0.28, 11.2, 11.6, 11.9], "r²SCAN+rVV10": [-2.78, 0.39, 10.0, 10.7, 11.1], "optB88-vdW": [-2.7, 0.24, 11.6, 12.0, 12.2], "RPBE": [-2.57, 0.27, 11.3, 11.7, 12.0], "bonds_at_the_saddle": "N–N 1.79 Å", "log10_prefactor": 14.1}, {"step": "N2H4* → NH2NH* + H*", "values": "as above"}, {"step": "N2H4* → N2H4(g)", "rev-vdW-DF2": [1.73, 1.73, -0.6, 2.5, 4.6], "r²SCAN+rVV10": [1.88, 1.88, -2.1, 1.2, 3.5], "optB88-vdW": [1.71, 1.71, -0.3, 2.6, 4.7], "RPBE": [0.91, 0.91, 8.2, 9.7, 10.7], "log10_prefactor": 17.7}], "(Cp)*": [{"step": "(Cp)* → CHCHCHCHCH*", "values": "as above"}, {"step": "(Cp)* → cyclo[CCHCHCHCH]* + H*", "rev-vdW-DF2": [-0.31, 0.75, 6.2, 7.3, 8.2], "r²SCAN+rVV10": [-0.41, 0.75, 6.2, 7.4, 8.2], "optB88-vdW": [-0.29, 0.8, 5.7, 6.9, 7.8], "RPBE": [-0.27, 0.78, 5.9, 7.1, 8.0], "bonds_at_the_saddle": "C–H 1.51 Å", "log10_prefactor": 14.0}]}, "the_precursor_alone": {"about": "One dose and purge of the precursor on the clean face at 400 °C, in rev-vdW-DF2's simulation.", "gases_given_off_less_taken_up_per_nm2": {"H2(g)": 8.6, "MoH2Cp2(g)": -1.5, "C2H2(g)": 0.011, "CpH(g)": 0.0056}, "left_on_each_nm2": {"C2*": 6.4, "C*": 0.84, "CCHCHCC*": 0.23}, "one_of_its_routes": "MoH2Cp2(g) → Mo(s) + 6 H2(g) + 5 C2*", "steps": [{"step": "MoH2Cp2(g) → MoH2Cp2*", "values": "as above"}, {"step": "MoH2Cp2* → MoHCp2* + H*, with no saddle by assumption", "values": "as above"}, {"step": "MoHCp2* → MoCp2* + H*", "rev-vdW-DF2": [-0.12, 0.1, 12.2, 12.3, 12.4], "r²SCAN+rVV10": [-0.17, 0.11, 12.1, 12.2, 12.3], "optB88-vdW": [-0.11, 0.11, 12.1, 12.2, 12.4], "RPBE": [-0.11, 0.12, 11.9, 12.1, 12.2], "bonds_at_the_saddle": "Mo–H 2.58 Å", "log10_prefactor": 13.2}, {"step": "MoCp2* → Mo(Cp)* + (Cp)*", "rev-vdW-DF2": [-0.1, 0.43, 8.1, 9.0, 9.7], "r²SCAN+rVV10": [-0.09, 0.48, 7.5, 8.6, 9.3], "optB88-vdW": [-0.06, 0.29, 9.6, 10.3, 10.8], "RPBE": [0.15, 0.16, 11.0, 11.4, 11.8], "bonds_at_the_saddle": "Mo–C 3.42 Å", "log10_prefactor": 12.8}, {"step": "Mo(Cp)* → Mo* + (Cp)*", "values": "as above"}, {"step": "(Cp)* → CHCHCHCHCH*", "times": "2", "values": "as above"}, {"step": "CHCHCHCHCH* → CHCHCCHCH* + H*", "times": "2", "values": "as above"}, {"step": "CHCHCCHCH* → CHCHCCH* + CH*", "times": "2", "rev-vdW-DF2": [-0.7, 0.56, 7.8, 8.7, 9.4], "r²SCAN+rVV10": [-0.83, 0.51, 8.3, 9.2, 9.8], "optB88-vdW": [-0.64, 0.67, 6.5, 7.7, 8.6], "RPBE": [-0.72, 0.61, 7.2, 8.2, 9.0], "bonds_at_the_saddle": "C–C 1.90 Å", "log10_prefactor": 13.6}, {"step": "CHCHCCH* → C2H2* + CHC*", "times": "2", "rev-vdW-DF2": [-0.95, 0.41, 8.9, 9.6, 10.1], "r²SCAN+rVV10": [-1.09, 0.4, 9.0, 9.7, 10.2], "optB88-vdW": [-0.95, 0.46, 8.4, 9.2, 9.8], "RPBE": [-0.97, 0.46, 8.4, 9.2, 9.8], "bonds_at_the_saddle": "C–C 1.85 Å", "log10_prefactor": 13.2}, {"step": "C2H2* → CHC* + H*", "times": "2", "values": "as above"}, {"step": "CHC* → C2* + H*", "times": "4", "values": "as above"}, {"step": "CH* → C* + H*", "times": "2", "values": "as above"}, {"step": "2 C* → C2*", "values": "as above"}, {"step": "2 H* → H2*, with no saddle by assumption", "times": "6", "values": "as above"}, {"step": "H2* → H2(g)", "times": "6", "values": "as above"}, {"step": "Mo* → Mo(s)", "values": "as above"}]}, "by_thermodynamics": {"about": "Each reactant's most favourable overall reaction by itself or with the film, whatever its rate, among the calculated solids and this network's gases, by rev-vdW-DF2's free energy at 300 °C.", "MoH2Cp2": {"reaction": "19 Mo(s) + MoH2Cp2(g) → 10 Mo2C(s) + 6 H2(g)", "electronic energy, and free energy at 200, 300 and 400 °C with each gas at 1 bar, in eV": {"rev-vdW-DF2": [-7.08, -11.15, -11.71, -12.3], "r²SCAN+rVV10": [-6.01, -10.07, -10.64, -11.23], "optB88-vdW": [-6.64, -10.7, -11.27, -11.86], "RPBE": [-4.25, -8.32, -8.88, -9.47]}, "agreement": "The functionals agree on the sign at 300 °C, where they differ by up to 2.83 eV, or 27% of its mean size."}, "N2H4": {"reaction": "4 Mo(s) + N2H4(g) → 2 Mo2N(s) + 2 H2(g)", "electronic energy, and free energy at 200, 300 and 400 °C with each gas at 1 bar, in eV": {"rev-vdW-DF2": [-2.49, -3.43, -3.52, -3.62], "r²SCAN+rVV10": [-2.29, -3.23, -3.32, -3.42], "optB88-vdW": [-2.59, -3.53, -3.63, -3.73], "RPBE": [-1.28, -2.22, -2.32, -2.42]}, "agreement": "The functionals agree on the sign at 300 °C, where they differ by up to 1.31 eV, or 41% of its mean size."}}, "decomposition_in_the_gas": {"method": "Single points in Gaussian bases in our DFT code, on PBE0-D3(BJ) structures, for the single steps that a search with the learned potential OrbMol-v2 found likeliest. Saddles have transition-state theory's rates, and bonds that break without one a ceiling, from rejoining at every collision. The rates are for 10 Pa of the vapour in 100 Pa of N2, and are forward ones alone, so less is lost where the products rejoin. Surfaces, chains and routes of several steps aren't counted, and can be far faster. Against 5 measured rates of silanes' and aluminium alkyls' eliminations at high pressure, the rates were off by a mean factor of 18.1 in ωB97M-V, 19.8 in PBE0-D3(BJ) and 86.0 in r²SCAN-D4. As free-energy barriers, in ωB97M-V, 8 differences between them of over 0.2 eV (0.68 on average) were 29% off, and 100% had the right sign. So ωB97M-V missed our pass mark (tenfold, with differences under 50% off and 85% right in sign). No transition metal's rate was checked, nor the slowing at low pressure. These rates aren't in the simulation.", "MoH2Cp2": {"fastest_at_400_°C": "MoH2Cp2 → MoCp2 + H2", "doubts": ["Some of these results are doubtful; see the notes after them."], "log10 of a ceiling on the calculated channels' forward rate per second at 200, 300 and 400 °C": {"ωB97M-V": [-1.3, 1.6, 3.7], "PBE0-D3(BJ)": [-1.9, 1.2, 3.3], "r²SCAN-D4": [-2.4, 0.8, 3.0], "ωB97M(2)": [-4.0, -0.6, 1.8]}, "notes_on_the_results": {"doubts": ["The fastest channel, MoH2Cp2 → MoCp2 + H2, needs a change of spin, so its real rate may be lower by many powers of ten.", "CCSD(T)'s barrier of MoH2Cp2 → MoCp2 + H2 isn't given, as its restricted orbitals can't hold opposed spins."]}}, "N2H4": {"fastest_at_400_°C": "N2H4 → 2 NH2", "doubts": ["The total lacks N2H4 → NHNH + H2, which has no rate but may be faster."], "log10 of a ceiling on the calculated channels' forward rate per second at 200, 300 and 400 °C": {"ωB97M-V": [-16.7, -11.6, -8.0], "PBE0-D3(BJ)": [-16.1, -11.1, -7.6], "r²SCAN-D4": [-13.5, -9.0, -5.9], "ωB97M(2)": [-16.8, -11.7, -8.1], "CCSD(T)": [-15.6, -10.7, -7.3]}}}}, "simulated_growth": {"about": "Simulated every 25 °C. Growth is the metal's atoms a nm² in the last cycle, and counts from 0.15. It's unlimited, as in chemical vapour deposition, if it's over 30 or if a dose of the precursor by itself still deposits over a quarter as much after 200 to 1,900 s of it, on the shared steps, which lack any traps or routes that this cycle's add. That deposit may then still be changing, by tenfold or more. What one reactant deposits otherwise is named at about that share, and etching is a net loss of the metal. Such rates assume an endless supply of gas. Self-limited growth needn't be saturated, since the cycle may clear the residues that stop a reactant by itself. A window is where growth is self-limited, the metal's share of the deposit is within 9 at.% of the film's, the precursor doesn't go on depositing with its residues, and no foreign solid is named. One is named only if it's favoured at the end of every dose (in unlimited growth, of the precursor's), among the elements and the incomplete set of compounds, nearly all binary, that were calculated. The face also has to hold over one atom a nm² of each of its foreign elements, even if only in whole ligands, so a solid may be favoured within a window too. Of several, the one that gains most for each of its atoms is named, though another may be more stable. All four functionals put every checked deposition from a halide, a carbonyl or RuO4 too far uphill, by about half of its enthalpy's mean size, so a lack of growth, or etching, may be false even where they agree.", "doubt": "As the precursor lands, a ligand already lets go of much of its hold on the metal, so its binding includes that, and its first barriers aren't those of the whole molecule. Whether a search finds such a form is partly chance, and can make similar precursors' binding differ by over 2 eV. The precursor's carbon has no sink in the model's main runs, so any that stays shuts the face, and limits the growth by assumption. A lack of deposition by the precursor alone, or a window's upper end, is therefore no sign that it's stable. In the other limit, if its carbon can also become graphite with no barrier, which may be too easy, the precursor alone first goes on depositing at 75 °C in rev-vdW-DF2. Only bare C atoms and chains become graphite, so any other fragments can jam the face, and delay that by over 100 K. Near or below the simulated amounts of NH* and N*, DFT's layers rebuild the face or react, so their saturation is unsure, and a real face may go on reacting.", "rev-vdW-DF2": {"outcomes": {"50 to 350 °C": "no growth of Mo, with solid C favoured", "375 to 425 °C": "self-limited growth, with solid C favoured", "450 to 650 °C": "self-limited growth, with solid MoC favoured"}, "°C": [100, 150, 200, 250, 300, 350, 400], "Mo in a cycle": [0, 0, 0, 0, 0.013, 0.11, 0.48], "Mo from the precursor alone, with no sink for its carbon": [0, 0, 0, 0, 0, 0, 0], "Mo from the precursor alone, if its residues can form solids, and its carbon graphite, with no barrier": [0.98, 12, 17, 18, 100, 930, 130000], "still_changing_in_the_last_cycle": "300 °C", "C left in broken ligands by its first dose": [17, 16, 16, 16, 15, 15, 15], "at_350_°C_where_the_cycles_give_no_growth": {"left_on_each_nm2": {"N*": 10, "C2*": 5.4, "CN*": 1.4, "C*": 0.64}, "most_limiting_step": "N2H4* → NH2NH* + H*, in the dose and purge of N2H4. Its barrier on the bare face is 0.58 eV. Made ten times faster both ways, it raises the growth a few cycles later from 0.11 to 0.21, the most of 35 tried that pile up no residue. Over the last 20 of 200 more cycles the mean growth is 0.21 with that haste, and 0.11 without."}}, "r²SCAN+rVV10": {"outcomes": {"50 to 375 °C": "no growth of Mo, with solid C favoured", "400 to 475 °C": "self-limited growth, with solid C favoured", "500 to 650 °C": "self-limited growth, with solid MoC favoured"}, "°C": [100, 150, 200, 250, 300, 350, 400], "Mo in a cycle": [0, 0, 0, 0, 0, 0.024, 0.17], "Mo from the precursor alone, with no sink for its carbon": [0, 0, 0, 0, 0, 0, 0], "Mo from the precursor alone, if its residues can form solids, and its carbon graphite, with no barrier": [0.37, 4.4, 26, 17, 61, 510, 130000], "C left in broken ligands by its first dose": [17, 17, 16, 16, 16, 15, 15], "at_375_°C_where_the_cycles_give_no_growth": {"left_on_each_nm2": {"N*": 12, "C2*": 3.7, "CN*": 3.3, "C*": 0.25}, "most_limiting_step": "C* + N* → CN*, in the dose and purge of N2H4. Its barrier on the bare face is 2.09 eV. Made ten times faster both ways, it raises the growth a few cycles later from 0.067 to 0.1, the most of 34 tried that pile up no residue. Over the last 20 of 200 more cycles the mean growth is 0.1 with that haste, and 0.067 without."}}, "optB88-vdW": {"outcomes": {"50 to 350 °C": "no growth of Mo, with solid C favoured", "375 to 450 °C": "self-limited growth, with solid C favoured", "475 to 600 °C": "self-limited growth, with solid MoC favoured", "625 to 650 °C": "self-limited growth, with solid Mo2C favoured"}, "°C": [100, 150, 200, 250, 300, 350, 400], "Mo in a cycle": [0, 0, 0, 0, 0.02, 0.14, 0.55], "Mo from the precursor alone, with no sink for its carbon": [0, 0, 0, 0, 0, 0, 0], "Mo from the precursor alone, if its residues can form solids, and its carbon graphite, with no barrier": [0.056, 0, 16, 14, 26, 180, 1400], "still_changing_in_the_last_cycle": "300 °C", "C left in broken ligands by its first dose": [17, 16, 16, 16, 16, 15, 15], "at_350_°C_where_the_cycles_give_no_growth": {"left_on_each_nm2": {"N*": 9.6, "C2*": 5.9, "CN*": 0.86, "C*": 0.81}, "most_limiting_step": "N2H4* → NH2NH* + H*, in the dose and purge of N2H4. Its barrier on the bare face is 0.63 eV. Made ten times faster both ways, it raises the growth a few cycles later from 0.14 to 0.31, the most of 35 tried that pile up no residue. Over the last 20 of 200 more cycles the mean growth is 0.31 with that haste, and 0.14 without."}}, "RPBE": {"outcomes": {"50 to 500 °C": "no growth of Mo, with solid C favoured", "525 to 650 °C": "self-limited growth, with solid Mo2C favoured"}, "°C": [100, 150, 200, 250, 300, 350, 400], "Mo in a cycle": [0, 0, 0, 0, 0, 0, 0.0076], "Mo from the precursor alone, with no sink for its carbon": [0, 0, 0, 0, 0, 0, 0], "Mo from the precursor alone, if its residues can form solids, and its carbon graphite, with no barrier": [0.16, 6.5, 11, 120, 1600, 17000, 130000], "C left in broken ligands by its first dose": [14, 14, 13, 13, 13, 12, 12], "at_400_°C_where_the_cycles_give_no_growth": {"left_on_each_nm2": {"N*": 8.0, "C2*": 5.7, "C*": 0.99}, "most_limiting_step": "N2H4* → NH2NH* + H*, in the dose and purge of N2H4. Its barrier on the bare face is 0.69 eV. Made ten times faster both ways, it raises the growth a few cycles later from 0.0076 to 0.029, the most of 38 tried that pile up no residue. Over the last 20 of 200 more cycles the mean growth is 0.029 with that haste, and 0.0076 without."}}, "rev-vdW-DF2, if every adsorbate crowds every other": {"50 to 500 °C": "no growth of Mo, with solid C favoured", "525 to 575 °C": "self-limited growth, with solid C favoured", "600 to 650 °C": "self-limited growth"}}, "one_simulated_cycle": {"about": "Cycle 19 of rev-vdW-DF2's simulation at 400 °C, on each nm². Only the largest amounts are given.", "doses": [{"dose": "MoH2Cp2", "gases_given_off_less_taken_up": {"HCN(g)": 2.1, "H2(g)": 1.8, "MoH2Cp2(g)": -0.48, "N2(g)": 0.44}, "left_after_its_purge": {"N*": 8.8, "C2*": 6.6, "C*": 0.85, "CN*": 0.13}}, {"dose": "N2H4", "gases_given_off_less_taken_up": {"H2(g)": 9.7, "N2H4(g)": -5.5, "N2(g)": 2.7, "HCN(g)": 2.7}, "left_after_its_purge": {"N*": 9.2, "C2*": 4.0, "CN*": 2.6, "C*": 0.77}}]}, "simulated_window_up_to_400_°C": {"rev-vdW-DF2": "none", "r²SCAN+rVV10": "none", "optB88-vdW": "none", "RPBE": "none", "agreement": "No functional has one.", "rev-vdW-DF2, if every adsorbate crowds every other": "none", "self-limited growth, without the window's other conditions": {"rev-vdW-DF2": "375 to 400 °C", "r²SCAN+rVV10": "400 °C", "optB88-vdW": "375 to 400 °C", "RPBE": "none"}}}